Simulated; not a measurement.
{"formula": "NaCr3O8", "space_group": "C2/m", "property": "phonon spectrum", "method": {"name": "harmonic phonons by finite displacements in r²SCAN+U", "program": "The DFT code for the forces and phonopy 4.13 for the interpolation, with our own scripts for the force constants and sums", "known_error": "In our tests of r²SCAN on magnetic insulators, mostly with a U, the highest optical frequency at Γ, without any longitudinal shift, was typically 1% from the measured one and at worst 35% (17 crystals), and the entropy, which lacks the spins' part, up to 22% too low (4)."}, "notes": ["The force constants are from frozen waves at 8 distinct wavevectors, on a superlattice that is at least 10 Å across.", "Its magnetic state has less symmetry than its space group, as has any distortion that comes with it, which can split modes, and where it makes two kinds of one named point, the softer is listed.", "The LO–TO splitting is from Born charges and ε∞ found by perturbation theory with PBEsol+U, on the crystal as relaxed in PBEsol+U, with a U of 2.8 eV on Cr, so the longitudinal modes and the highest frequency are less sure than the rest.", "The optical frequencies at Γ are without the shift of the longitudinal modes.", "The sums over the modes are given whether or not the crystal survives to each temperature, and leave out anharmonicity, thermal expansion and the spins' part.", "An instability between the calculated wavevectors could be missed, as could a weak one to a uniform strain.", "The Debye temperature is that of a Debye spectrum with the same mean frequency, and can lie far from the usual one, which rests on the sound waves.", "The dispersion's lines are in the reciprocal axes of the conventional cell, and run from Γ up to the wave that doubles the primitive cell. A point with * is interpolated, which is least sure for the lowest branches, and can make a real mode imaginary. At ζ = 0 the longitudinal modes have their shift for that direction. The moments make some equivalent directions unlike. Each line is only one of those, and its indices don't say which.", "Wavevectors q are in the reciprocal axes of the conventional cell.", "The remaining notes are on the crystal's structure and ground state.", "In our tests on oxides, the gap in r²SCAN with a U missed measured ones by 0.5 eV on average, and was about as often too wide as too narrow.", "r²SCAN+U can choose the wrong magnetic order, or give one to a crystal that really has none."], "values": {"has_imaginary_modes": false, "highest_frequency_cm-1": 1057, "optical_frequencies_at_gamma_cm-1": [118, 120, 125, 135, 152, 164, 172, 175, 226, 231, 246, 282, 291, 296, 359, 377, 378, 386, 404, 405, 422, 435, 451, 463, 480, 806, 827, 832, 863, 915, 944, 1007, 1043], "highest_longitudinal_frequency_at_gamma_cm-1": 1056, "frequencies_at_zone_boundary_cm-1": {"q = (0, 0, 1/2)": [45, 64, 64, 73, 111, 124, 129, 169, 172, 180, 185, 218, 220, 246, 283, 296, 299, 356, 380, 385, 389, 403, 404, 425, 433, 452, 461, 490, 805, 828, 834, 861, 937, 943, 1044, 1056], "q = (1, 0, 1/2)": [46, 70, 93, 99, 136, 152, 160, 161, 191, 196, 201, 206, 219, 256, 259, 276, 309, 328, 347, 361, 379, 386, 414, 439, 441, 453, 479, 484, 814, 841, 857, 894, 921, 974, 1013, 1043], "q = (1, 0, 0)": [50, 86, 91, 97, 125, 136, 157, 170, 184, 189, 197, 221, 225, 253, 264, 270, 316, 329, 345, 363, 375, 388, 419, 432, 437, 460, 478, 485, 815, 841, 865, 890, 918, 974, 1024, 1036], "q = (1/2, 1/2, 0)": [71, 86, 106, 115, 136, 139, 153, 171, 179, 206, 223, 223, 235, 257, 260, 272, 300, 328, 330, 368, 373, 398, 405, 449, 454, 456, 469, 472, 823, 841, 843, 910, 923, 979, 1022, 1022], "q = (1/2, 1/2, 1/2)": [78, 90, 101, 117, 139, 146, 164, 176, 188, 190, 196, 230, 238, 260, 264, 269, 298, 328, 330, 368, 376, 399, 407, 437, 450, 459, 469, 473, 822, 843, 847, 906, 915, 976, 1022, 1028]}, "dispersion_cm-1": {"(ζ, 0, 0)": {"ζ = 0": [0, 0, 0, 118, 120, 125, 136, 152, 164, 172, 179, 227, 231, 246, 291, 296, 302, 361, 378, 378, 386, 404, 405, 431, 435, 451, 463, 491, 806, 827, 863, 877, 944, 955, 1022, 1043], "ζ = 1/2*": [51, 51, 78, 109, 115, 122, 153, 167, 167, 177, 182, 225, 231, 246, 252, 305, 323, 333, 365, 368, 387, 396, 403, 434, 435, 456, 474, 489, 810, 835, 863, 887, 924, 970, 1023, 1039], "ζ = 1": [50, 86, 91, 97, 125, 136, 157, 170, 184, 189, 197, 221, 225, 253, 264, 270, 316, 329, 345, 363, 375, 388, 419, 432, 437, 460, 478, 485, 815, 841, 865, 890, 918, 974, 1024, 1036]}, "(0, ζ, 0)": {"ζ = 0": [0, 0, 0, 120, 124, 125, 135, 152, 164, 173, 175, 226, 231, 246, 282, 291, 329, 359, 377, 378, 389, 404, 405, 422, 435, 463, 471, 480, 827, 832, 863, 915, 938, 944, 1007, 1043], "ζ = 1/2*": [71, 99, 106, 123, 139, 146, 156, 159, 169, 201, 222, 223, 235, 245, 262, 289, 299, 326, 337, 364, 377, 391, 415, 430, 455, 459, 466, 478, 819, 840, 856, 909, 926, 973, 1017, 1026], "ζ = 1": [50, 86, 91, 97, 125, 136, 157, 170, 184, 189, 197, 221, 225, 253, 264, 270, 316, 329, 345, 363, 375, 388, 419, 432, 437, 460, 478, 485, 815, 841, 865, 890, 918, 974, 1024, 1036]}, "(0, 0, ζ)": {"ζ = 0": [0, 0, 0, 118, 120, 125, 137, 152, 164, 172, 178, 231, 240, 246, 283, 291, 296, 359, 378, 381, 386, 404, 405, 425, 435, 451, 463, 488, 806, 827, 833, 863, 934, 944, 1043, 1052], "ζ = 1/4*": [30, 41, 44, 89, 118, 131, 137, 156, 166, 178, 182, 226, 230, 246, 283, 295, 297, 358, 379, 383, 387, 403, 404, 425, 434, 451, 462, 489, 806, 828, 833, 862, 935, 943, 1044, 1054], "ζ = 1/2": [45, 64, 64, 73, 111, 124, 129, 169, 172, 180, 185, 218, 220, 246, 283, 296, 299, 356, 380, 385, 389, 403, 404, 425, 433, 452, 461, 490, 805, 828, 834, 861, 937, 943, 1044, 1056]}}, "density_of_states": {"bin_width_cm-1": 100, "percent_of_modes": [7, 22, 15, 16, 17, 0, 0, 0, 10, 7, 6]}, "mean_frequency_cm-1": 415, "mean_frequency_by_element_cm-1": {"Na": 164, "Cr": 398, "O": 452}, "debye_temperature_of_the_mean_frequency_K": 795, "widest_gap_cm-1": 308, "branch_groups": [{"branches": 28, "range_cm-1": [0, 497], "kinetic_energy_percent": {"O": 64, "Cr": 25, "Na": 11}}, {"branches": 6, "range_cm-1": [805, 983], "kinetic_energy_percent": {"O": 77, "Cr": 23}}, {"branches": 2, "range_cm-1": [1007, 1057], "kinetic_energy_percent": {"O": 72, "Cr": 28}}], "zero_point_energy_meV_per_atom": 77.1, "vibrational_free_energy_meV_per_atom": {"50 K": 77, "100 K": 75, "200 K": 66, "298 K": 50, "600 K": -34, "1000 K": -198}, "vibrational_entropy_J_per_K_mol_atoms": {"50 K": 1.4, "100 K": 4.9, "200 K": 12.6, "298 K": 19.0, "600 K": 33.3, "1000 K": 45.1}, "isochoric_heat_capacity_J_per_K_mol_atoms": {"50 K": 2.9, "100 K": 7.8, "200 K": 14.3, "298 K": 17.9, "600 K": 22.4, "1000 K": 23.9}, "isochoric_specific_heat_at_298_K_J_per_g_K": 0.698, "mean_on_site_force_constant_N_per_m": {"Na": 40, "Cr": 757, "O": 276}, "rms_displacement_along_one_axis_at_298_K_Å": {"Na": 0.138, "Cr": 0.081, "O": 0.113}, "rms_displacement_along_one_axis_at_0_K_Å": {"Na": 0.072, "Cr": 0.04, "O": 0.063}, "rms_displacement_by_axis_at_298_K_Å": {"Na": {"a": 0.147, "b": 0.156, "c": 0.107}, "Cr": {"a": 0.082, "b": 0.073, "c": 0.088}, "O": {"a": 0.117, "b": 0.107, "c": 0.115}}}, "structure": {"cell": {"a": 8.458, "b": 5.468, "c": 6.801, "beta": 89.5}, "sites": [["Na", "2a", 0, 0, 0], ["Cr", "2c", 0, 0, 0.5], ["Cr", "4i", 0.3608, 0, 0.274], ["O", "4i", 0.2263, 0, 0.4481], ["O", "4i", 0.2811, 0, 0.0637], ["O", "8j", 0.0274, 0.2478, 0.7061]], "relaxed_in": "r²SCAN+U (U = 1 eV on Cr)", "starting_structure": "a calculated one from the Materials Project"}, "ground_state": {"method": "r²SCAN+U", "program": "dft", "energy_above_hull_meV_per_atom": 0, "magnetic_order": "antiferromagnetic"}, "notes_on_the_results": {"notes": ["The zone's boundary is listed only where a wave doubles the cell. The softest mode there has 57% of its kinetic energy on Cr and 43% on O, and moves the atoms mostly along a.", "The forces are those of its calculated antiferromagnetic order at 0 K."]}, "run_times": {"this_property": ["r²SCAN+U single point, 178 runs (spin-polarised): from 14 s (24 atoms, 96 k-points) to 67 s (48 atoms, 48 k-points) on 16 vCPUs (AMD EPYC), summing to 1.9 h.", "PBEsol+U single point, 2 runs (24 atoms, spin-polarised): 8 s (36 k-points) and 17 s (140 k-points) on 16 vCPUs (AMD EPYC).", "PBEsol+U relaxation (24 atoms, 36 k-points, spin-polarised, 6 steps): 16 s on 16 vCPUs (AMD EPYC).", "PBEsol+U single point with band energies, 3 runs (24 atoms, 140 k-points, spin-polarised): from 13 s (bands at 34 k-points) to 30 s (bands at 102 k-points) on 16 vCPUs (AMD EPYC), summing to 66 s.", "PBEsol+U DFPT permittivity and Born charges with their ground state (24 atoms, 54 k-points, further k-points of its own for the field's response, spin-polarised): 62 s on 16 vCPUs (AMD EPYC).", "phonopy, phonon spectrum and thermal properties from given force constants (12 atoms): 16 s on 4 vCPUs (Intel Xeon).", "phonopy, phonon density of states from given force constants (12 atoms): 7 s on 4 vCPUs (Intel Xeon).", "phonopy, phonon dispersion from given force constants (12 atoms): 2 s on 4 vCPUs (Intel Xeon).", "Together these used 32 vCPU-hours."]}}